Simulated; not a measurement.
{"formula": "CsLi2BrCl2", "space_group": "Cmcm", "property": "orbital make-up of the electronic states", "method": {"name": "r²SCAN+rVV10, with Löwdin's projections of the states", "program": "our DFT code", "known_error": "In our tests on 61 crystals, our DFT code and VASP agreed within 0.05 eV on a centre and 1 point on a share nine times in ten, but another choice of orbitals often changes a share by 10 to 60% of itself, and typically moves a centre by 0.1 eV, or by 0.3 for an early metal's d and 0.7 for a metal's p."}, "notes": ["Our DFT code projects the states on free atoms' orbitals, made orthogonal by Löwdin's method, and our own script averages over energy, so counts and shares are approximate.", "A shell's centre is the mean energy of the middle 80% of its filled states, over all its element's atoms, and its marks are the means around their 10% and 90% points. Its count includes its share of the bonds, so a formally empty shell has one too.", "Energies are from the valence-band top, and states are counted down to −17 eV. A shell may have gaps between its marks, so its centre is a mean and needn't be a level. Weight in a distant band can pull a mark far out, and the centre too.", "The shares of the highest filled and the lowest empty state are means over any states that are degenerate with them. Those within 0.3 eV can differ, since a flatter band nearby can outweigh that state.", "The empty d shell of Cs isn't projected on, so the other atoms' shares take in part of that weight.", "These states are calculated without spin–orbit coupling, which would split Br 4p and Cs 5p.", "The remaining notes are on the crystal's structure and ground state.", "The gap of a halide in r²SCAN+rVV10 is typically 25 to 35% too narrow, by our tests."], "caution": "Some of these results are doubtful; see the notes after them.", "structure": {"cell": {"a": 9.53, "b": 11.634, "c": 5.864}, "sites": [["Cs", "4c", 0, 0.1742, 0.25], ["Li", "8e", 0.3344, 0, 0], ["Br", "4c", 0, 0.615, 0.25], ["Cl", "8g", 0.2093, 0.892, 0.25]], "relaxed_in": "r²SCAN+rVV10", "starting_structure": "a calculated one from the Alexandria database"}, "values": {"filled_shells": {"Cs 5p": {"electrons_per_atom": 6.0, "centre_eV": -6.04, "lower_mark_eV": -6.1, "upper_mark_eV": -6.0}, "Br 4p": {"electrons_per_atom": 5.7, "centre_eV": -1.09, "lower_mark_eV": -1.9, "upper_mark_eV": -0.3}, "Cl 3p": {"electrons_per_atom": 5.8, "centre_eV": -0.91, "lower_mark_eV": -1.7, "upper_mark_eV": -0.3}}, "shares_within_0.3_eV_of_the_valence_band_top_percent": {"Cl 3p": 53, "Br 4p": 46, "the rest": 1}, "shares_within_0.3_eV_of_the_conduction_band_bottom_percent": {"Cl 3p": 1, "Br 4p": 1, "the rest": 98}, "shares_of_the_highest_filled_state_percent": {"Br 4p": 59, "Cl 3p": 41, "the rest": 1}, "shares_of_the_lowest_empty_state_percent": {"the rest": 100}}, "ground_state": {"method": "r²SCAN+rVV10", "program": "our DFT code", "energy_above_hull_meV_per_atom": 47, "magnetic_order": "none"}, "notes_on_the_results": {"notes": ["The highest energy at which Cs 5p holds most of the states is −5.93 eV, and the next band begins 3.85 eV above that.", "The rest of the states lies in shells that aren't named, such as most elements' outer s, or in no orbital, as between the atoms. At the conduction-band bottom it is so large that the named shells are a poor description. Most metals' empty p shells aren't projected on, so their neighbours' counts and shares take in part of that weight.", "The remaining notes are on the crystal's structure and ground state.", "The crystal's relaxation began in space group P2_1/m with 12 atoms in the primitive cell, and ended within 0.03 Å of the higher symmetry of space group Cmcm."]}, "run_times": {"this_property": ["Our DFT code, r²SCAN+rVV10 single point with density of states (12 atoms, 80 k-points, 640-point k-mesh for the density of states): 28 s on 16 vCPUs (Intel Xeon)."]}}